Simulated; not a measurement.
{"formula": "ScCrMn", "space_group": "Amm2", "property": "plasma frequency and Fermi velocity", "method": {"name": "r²SCAN", "program": "The DFT code and BoltzTraP2 26.3.1", "known_error": "In our tests on 28 metals, its plasma frequencies missed the measured ones by 13% in the median and were mostly too high, most of all in the magnets Fe and FeSn, at 1.7 and 2.6 times the measured."}, "notes": ["BoltzTraP2 interpolated the bands from 383 irreducible k-points. The sums over the Fermi surface are at 300 K, without spin–orbit coupling, averaged over magnetic domains. The plasma frequency is Drude's, unscreened. All electrons are taken to have one mean free path λ, which isn't calculated. Correlations that make electrons heavier are left out.", "These are the figures of the magnetic order that is given, and can change much with that order.", "The remaining notes are on the crystal's structure and ground state.", "r²SCAN puts the magnetic metals Cr, Fe and Co too low in energy beside many of their compounds, so one that has been made can seem unstable, most of all where that element is among its competing phases.", "r²SCAN can give a metal moments that are too large, or that the real one lacks, and can choose the wrong order.", "r²SCAN's large moments on Cr or Mn made several metals' volumes over 5% too large in our tests."], "caution": "The crystal's structure or ground state is in some doubt; see the notes after the results.", "values": {"plasma_frequency_eV": 1.04, "rms_fermi_velocity_1e5_m_per_s": 0.99, "resistivity_times_mean_free_path_1e-16_ohm_m2": 48.7, "lowest_plasma_frequency_eV": 1.01, "highest_plasma_frequency_eV": 1.11, "resistivity_times_mean_free_path_along_best_axis_1e-16_ohm_m2": 46.7, "resistivity_times_mean_free_path_along_worst_axis_1e-16_ohm_m2": 51.9}, "structure": {"cell": {"a": 8.544, "b": 5.302, "c": 9.301}, "sites": [["Sc", "4c", 0.1845, 0, 0], ["Sc", "4c", 0.3106, 0, 0.3263], ["Cr", "4c", 0.2525, 0, 0.6609], ["Cr", "4d", 0, 0.2348, 0.2511], ["Mn", "2a", 0, 0, 0.4985], ["Mn", "2b", 0.5, 0, 0.8269], ["Mn", "4e", 0.5, 0.2401, 0.0738]], "relaxed_in": "r²SCAN", "starting_structure": "a calculated one from the Materials Project"}, "ground_state": {"method": "r²SCAN", "program": "dft", "energy_above_hull_meV_per_atom": 44, "magnetic_order": "antiferromagnetic"}, "notes_on_the_results": {"notes": ["The plasma frequency is 1.11 eV along c, 1.01 along b and 1.01 along a, with a root mean square of 1.04. On their own k-mesh, these sums have 0.75 states per eV and atom at the Fermi level.", "The resistivity times λ is 46.7 × 10⁻¹⁶ Ω m² along c, 47.9 along a and 51.9 along b, with a harmonic mean of 48.7.", "The remaining notes are on the crystal's structure and ground state.", "In its magnetic order, a distortion strains the crystal by up to 1.1% and shifts atoms by up to 0.08 Å, which is averaged out in the structure that is given."]}, "run_times": {"this_property": ["r²SCAN single point with band energies, 8 runs (24 atoms, 224 k-points, spin-polarised): from 2.2 min (bands at 63 k-points) to 7.6 min (bands at 191 k-points) on 16 vCPUs (Intel Xeon), summing to 38 min.", "BoltzTraP2, band interpolation and Boltzmann transport, 3 runs (24 atoms, 28 bands): from 3 s (63 irreducible k-points) to 5 s (383 irreducible k-points) on 4 vCPUs (AMD EPYC), summing to 11 s.", "Together these used 10 vCPU-hours."]}}